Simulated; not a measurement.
{"material": "amorphous B₂Hf₂O₇ on GaN", "family": "amorphous insulators on GaN and silicon carbide", "design": {"channel": "GaN", "host": "Hf", "guest": "B", "share": 0.5, "nitrogen": 0}, "what": "band alignment of amorphous B₂Hf₂O₇ on GaN(0001)", "method": "The line-up is the mean of 10 stacks in r²SCAN, and the insulator's edges are the median of 6 vibrating cells in dielectric-dependent PBE0. All were quenched with the learned potential PET-MAD. The channel's edges are HSE06's, with spin–orbit coupling. The code is our DFT code, but for the channel's lattice and spin–orbit shift and the permittivity, which are VASP's. The interfaces are abrupt, with no interlayer. A stack has a gap if r²SCAN gives it over 0.3 eV at its one k-point. The others are averaged in, and the barriers are unsound if they are the majority. The optical permittivity is from r²SCAN in VASP.", "check_against_measurements": {"summary": "Barriers for holes were compared with 18 photoemission values from three groups, mostly of simple oxides on GaN. A change of insulator within one group's values was 0.63 eV off, against 1.03 eV for predicting no change, but among the metal oxides alone it was hardly better than predicting no change. Barriers for electrons failed the same check (1.6 eV off, no better than no change), and oxynitrides, the interface's own dipole and the other properties are unchecked.", "properties": {"barrier for holes": {"bar": "missed, with an error in a change of 0.63 eV, where 0.5 was allowed and predicting no change gives 1.03", "least_change_taken_as_resolved": "0.65 eV"}}, "failed": {"barrier for electrons": "an error in a change of 1.63 eV, against a bar of 0.50 and 1.60 for predicting no change"}}, "known_limit": "Against 12 measured cases on GaN and SiC, ten of this method's conduction edges were within about 0.8 eV, as often high as low. MgO's was about 3 eV too low, and that of an oxide of Al and Ti 1.5 eV too high. So a change in the barrier for electrons between insulators was no better than predicting none.", "caveats": ["By our own rule, a cell is partly crystallised if its cations' strongest Bragg peak is over half a perfect crystal's. Glassy ones have 0.15 to 0.4 of it, and some lie between.", "The hybrid's gaps of these glasses can miss those of real films by about 2 eV either way. Silica's is 9.9 eV against a measured 8.9 (Afanas'ev and Stesmans, 2000), and MgO's barriers on GaN are 2.3 eV for holes and 0.1 for electrons, against a measured 1.2 and 2.8 (Supardan and colleagues, 2019)."], "against_photoemission": "This very pair wasn't compared. In the check's HfO₂ on GaN, the barrier for holes is 0.31 eV above the median of 2 series of measurements (whose values span 1.3 eV). This design may miss by another amount.", "percent_of_stacks_with_a_gap": 100.0, "channel_gap_ev": 3.154, "values": {"electron_barrier_ev": 2.795, "hole_barrier_ev": 1.374, "insulator_gap_ev": 7.322, "density_g_cm3": 5.603, "optical_permittivity": 3.046}, "standard_errors_of_sampling": {"electron_barrier_ev": 0.142, "hole_barrier_ev": 0.11, "insulator_gap_ev": 0.133, "density_g_cm3": 0.103, "optical_permittivity": 0.043}, "partly_crystallised_but_counted_with_the_rest": {"stacks": "0 of 10", "cells_of_the_glass": "0 of 6"}, "definitions": "The barrier for holes is the channel's valence edge less the insulator's, and that for electrons is the insulator's conduction edge less the channel's. By our own rule, the glass's valence edge passes over one filled level for every 20 anions, which in oxides usually puts it 0.2 to 0.7 eV under the highest, and with nitrogen can put it further. Its conduction edge passes over up to as many empty levels that are spread over fewer than ten atoms.", "run_times": ["r²SCAN and HSE06 on the channel's crystal in our DFT code (4 atoms): 11 s on 16 vCPUs (Intel Xeon).", "melt, quench and vibrations of the glass with PET-MAD, 6 runs (110 atoms): 899 to 1,088 s each on 4 vCPUs (Intel Xeon).", "r²SCAN relaxation of the glass in our DFT code, 6 runs (110 atoms): 247 to 1,365 s each on 16 vCPUs (AMD EPYC, Intel Xeon).", "levels of the glass in our DFT code, once with HSE06 and twice with dielectric-dependent PBE0, 6 runs (110 atoms): 320 to 625 s each on 16 vCPUs (AMD EPYC, Intel Xeon).", "melt and quench of the insulator on the channel with PET-MAD, 10 runs (298 atoms): 925 to 2,507 s each on 16 vCPUs (AMD EPYC, Intel Xeon).", "r²SCAN relaxation of the stack in our DFT code, 10 runs (388 atoms): 523 to 1,309 s each on 16 vCPUs (AMD EPYC, Intel Xeon)."]}